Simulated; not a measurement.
{"formula": "InGa2F9", "space_group": "P321", "property": "lattice thermal conductivity", "of": {"temperature_K": 600}, "method": {"name": "the phonons' Boltzmann equation with three-phonon, four-phonon and isotope scattering, and wave-like tunnelling between branches, on forces from r²SCAN", "program": "The DFT code, phono3py 4.13 and FourPhonon 1.3, with our own scripts for the force constants", "known_error": "In our test of r²SCAN near 300 K on 7 crystals with such strongly damped phonons, it was typically a factor of 1.4 from the measured value, and mostly too low."}, "notes": ["In and Ga are ordered here on sites with like surroundings, over which a real sample may mix them at random. The conductivity is the ordered model's. Scattering by disorder is left out, so the disordered alloy's may be several times lower, above all where it mixes unlike masses.", "The conductivity is a mean over directions, for the perfect lattice as it is at 0 K, whether or not that survives to this temperature.", "The force constants were fitted to the forces in 118 randomly displaced supercells, with Born charges found by perturbation theory with r²SCAN.", "The strongest bonds set the cubic forces' share, which says little of a loosely held atom.", "The carriers' medians are weighted by the heat that each mode carries, and that of the free path needn't be the product of the other two. These medians follow whichever modes still carry the heat, so more scattering can raise them.", "Branches are counted from the lowest at each wavevector.", "The phonons' mesh has 847 wavevectors, and a listed mode's share of the heat is that of all its equivalent wavevectors together. The modes nearest Γ also stand for the longer waves that the mesh misses, so their shares, and those of the lowest frequencies, depend on the mesh. The four-phonon rates are sampled at random, so the lifetime and share of a mode that is scattered mostly that way can be far off.", "Tunnelling between branches is in the conductivity, and is left out of the shares of the heat and of the medians.", "An element's sites are numbered in the order in which the structure lists them.", "Wavevectors q are in the reciprocal axes of the conventional cell.", "The remaining notes are on the crystal's structure and ground state.", "The gap of a halide in r²SCAN is typically 25 to 35% too narrow, by our tests."], "caution": "Some of these results are doubtful; see the notes after them.", "values": {"conductivity_W_per_m_K": 2.2, "conductivity_by_axis_W_per_m_K": {"a": 1.8, "b": 1.8, "c": 3.0}, "isotopically_pure_conductivity_W_per_m_K": 2.2, "conductivity_in_100_nm_grains_W_per_m_K": 2.0, "conductivity_by_axis_within_one_100_nm_grain_W_per_m_K": {"a": 1.6, "b": 1.6, "c": 2.7}, "frequency_below_which_heat_is_carried_in_100_nm_grains_cm-1": {"50%": 62, "90%": 300}, "percent_of_heat_by_the_lowest_three_branches_in_100_nm_grains": 70, "lattice_thermal_diffusivity_mm2_per_s": 0.71, "isochoric_heat_capacity_MJ_per_m3_K": 3.1, "heat_carriers": {"median_free_path_nm": 6.6, "median_speed_km_per_s": 2.6, "median_lifetime_ps": 2.4, "percent_of_heat_capacity_that_carries_half_the_heat": 1.2}, "frequency_below_which_heat_is_carried_cm-1": {"50%": 55, "90%": 271}, "percent_of_heat_by_frequency_cm-1": {"0 to 50": 44, "50 to 100": 34, "100 to 150": 6, "150 to 200": 2, "200 to 250": 3, "250 to 300": 3, "300 to 350": 1, "350 to 400": 1, "400 to 450": 1, "450 to 500": 2, "over 500": 3}, "percent_of_heat_by_branch": {"1": 25, "2": 31, "3": 18, "4": 4, "5": 2, "6": 2, "7 to 36": 17}, "modes_that_carry_the_most_heat": [{"branch": 2, "at": "q = (1/11, 0, 0)", "equivalent_wavevectors": 6, "frequency_cm-1": 20, "speed_km_per_s": 3.5, "lifetime_ps": 20, "percent_of_heat": 5.5}, {"branch": 1, "at": "q = (1/11, 0, 0)", "equivalent_wavevectors": 6, "frequency_cm-1": 18, "speed_km_per_s": 3.5, "lifetime_ps": 16, "percent_of_heat": 4.4}, {"branch": 2, "at": "q = (0, 1/11, 1/7)", "equivalent_wavevectors": 6, "frequency_cm-1": 26, "speed_km_per_s": 3.6, "lifetime_ps": 16, "percent_of_heat": 4.1}, {"branch": 3, "at": "q = (1/11, 0, 0)", "equivalent_wavevectors": 6, "frequency_cm-1": 29, "speed_km_per_s": 4.8, "lifetime_ps": 6.2, "percent_of_heat": 3.3}, {"branch": 3, "at": "q = (0, 0, 1/7)", "equivalent_wavevectors": 2, "frequency_cm-1": 38, "speed_km_per_s": 5.5, "lifetime_ps": 12, "percent_of_heat": 3.0}, {"branch": 3, "at": "q = (1/11, 0, 1/7)", "equivalent_wavevectors": 6, "frequency_cm-1": 47, "speed_km_per_s": 4.8, "lifetime_ps": 4.6, "percent_of_heat": 2.2}, {"branch": 2, "at": "q = (1/11, 1/11, 1/7)", "equivalent_wavevectors": 12, "frequency_cm-1": 37, "speed_km_per_s": 3.5, "lifetime_ps": 5.1, "percent_of_heat": 2.1}, {"branch": 1, "at": "q = (1/11, 1/11, 1/7)", "equivalent_wavevectors": 12, "frequency_cm-1": 31, "speed_km_per_s": 2.8, "lifetime_ps": 6.5, "percent_of_heat": 1.6}], "heat_capacity_weighted_anharmonic_linewidth_percent_of_frequency": 6.5, "cubic_forces_at_classical_thermal_displacements_percent_of_harmonic": 27, "four_phonon_percent_of_heat_carrying_phonons_scattering": 21, "tunnelling_percent_of_conductivity": 30}, "structure": {"cell": {"a": 5.001, "c": 7.007}, "sites": [["In", "1a", 0, 0, 0], ["Ga", "2d", "1/3", "2/3", 0.3469], ["F", "3f", 0.6174, 0, 0.5], ["F", "6g", 0.0504, 0.3457, 0.1871]], "relaxed_in": "r²SCAN", "starting_structure": "a calculated one, made by putting other elements into a structure from the Materials Project or the Crystallography Open Database and relaxing it with the learned potential PET-OMat"}, "ground_state": {"method": "r²SCAN", "program": "dft", "energy_above_hull_meV_per_atom": 25, "magnetic_order": "none"}, "notes_on_the_results": {"notes": ["The conductivity would be 20% higher without four-phonon scattering, and 1% lower in the relaxation-time approximation.", "Our own correction for the longest sound waves, which phono3py's mesh samples poorly, gives 8% of the conductivity.", "The grains' walls are taken to scatter every phonon. The conductivity in grains includes 0.67 W/(m K) of tunnelling, which was calculated again with the walls' scattering added to the modes' widths. The values by axis within one grain include tunnelling.", "Tunnelling isn't calculated again for the mean values without four-phonon scattering and with one isotope of each element, but is held at 0.67 W/(m K).", "By the fitted force constants, the lowest optical mode at Γ is 93 cm⁻¹, with 87% of its kinetic energy on F (84% on F2); and the lowest mode of the waves that double the cell, at A, is 51 cm⁻¹, moving the atoms mostly perpendicular to c, with 69% of its kinetic energy on F (66% on F2), 17% on In and 14% on Ga. A mode can be low because its atoms are heavy, so these shares needn't show which atom is held most loosely.", "At 600 K its phonons are strongly damped. Heat then also shifts their frequencies, which is left out, and can change the value by a third or more.", "A separate calculation of its harmonic spectrum, by frozen waves, found no imaginary mode at its own wavevectors."]}, "run_times": {"this_property": ["Drawing of randomly displaced supercells: 2 s on 4 vCPUs (AMD EPYC).", "r²SCAN single point, 74 runs: from 11 s (36 atoms, 6 k-points) to 23 s (48 atoms, 2×2×2 k-mesh) on 4 vCPUs (AMD EPYC), summing to 19 min.", "r²SCAN single point, 48 runs (60 atoms): from 7 s (6 k-points) to 11 s (2×2×2 k-mesh) on 16 vCPUs (AMD EPYC), summing to 7.0 min.", "r²SCAN DFPT permittivity and Born charges with their ground state (12 atoms, 72 k-points, further k-points of its own for the field's response): 9 s on 16 vCPUs (AMD EPYC).", "phono3py and FourPhonon, phonon Boltzmann transport with three-phonon scattering and randomly sampled four-phonon processes, after a fit of force constants to given forces (12 atoms, 847 three-phonon q-points): 4.5 min on 16 vCPUs (AMD EPYC).", "Together these used 4.4 vCPU-hours."]}}